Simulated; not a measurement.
{"formula": "Mn2Co21B6", "space_group": "Fm-3m", "property": "surface energy and work function", "of": {"face": "(1 1 1)", "terminations": ["Co, with 7 Co at 0.90 Å beneath it as cut", "Mn, with 3 B at 0.14 Å beneath it as cut"]}, "method": {"name": "r²SCAN on a slab", "program": "dft", "known_error": "In our r²SCAN tests on four faces of Fe and Ni, work functions were 0.25 to 1.0 eV too low, and Fe's mean surface energy matched measurement; other magnets' are untested."}, "notes": ["The slab was started in the crystal's magnetic order, and no other was tried at the face.", "The surface stress is rough: in our test on one face of a metal, it went from 0.8 to 1.9 N/m with the mesh and the thickness.", "The moments are sizes, for each element's outermost atoms, however deep those lie. Each is within a sphere whose radius is about 0.4 of its atom's shortest bond, so a change in that bond at the face changes the value by that alone.", "The cut breaks 38.3 Co–Co (2.43 to 2.58 Å), 19.2 Co–B (2.07 Å) and 14.9 Mn–Co (2.40 to 2.85 Å) bonds per nm², for the two new faces together.", "The slab's two sides differ, so its energy and stress are their means, and any pair of numbers is in the order of the terminations.", "The slab is bare and stoichiometric. A learned potential (PET-OMat) chose its cut and starting positions, from which r²SCAN relaxed it, with its middle held. A reconstruction may have been missed, and no other thickness was tried.", "The remaining notes are on the crystal's structure and ground state.", "r²SCAN puts the magnetic metals Cr, Fe and Co too low in energy beside many of their compounds, so one that has been made can seem unstable, most of all where that element is among its competing phases.", "r²SCAN can give a metal moments that are too large, or that the real one lacks, and can choose the wrong order."], "structure": {"cell": {"a": 10.414}, "sites": [["Mn", "8c", 0.25, 0.25, 0.25], ["Co", "4a", 0, 0, 0], ["Co", "32f", 0.3832, 0.3832, 0.3832], ["Co", "48h", 0, 0.1716, 0.1716], ["B", "24e", 0.2727, 0, 0]], "relaxed_in": "r²SCAN", "starting_structure": "a calculated one from the Materials Project", "slab": {"atoms": 58, "thickness_A": 12.0, "surface_cell": {"a": 7.36, "b": 7.36, "gamma": 120.0}}}, "values": {"mean_surface_energy_J_per_m2": 2.36, "work_function_eV": [4.8, 5.06], "mean_tensile_surface_stress_averaged_over_directions_N_per_m": 2.6, "outer_atoms_move_out_from_slab_middle_A": [{"Co": -0.04}, {"Mn": -0.19}], "moment_within_spheres_of_topmost_atoms_μB": [{"Co": 2.14, "Mn": 3.5}, {"Co": 1.62, "Mn": 4.01}], "their_moment_within_spheres_in_the_crystal_μB": [{"Co": 1.25, "Mn": 3.46}, {"Co": 1.64, "Mn": 3.46}]}, "ground_state": {"method": "r²SCAN", "program": "dft", "energy_above_hull_meV_per_atom": 44, "magnetic_order": "ferromagnetic"}, "notes_on_the_results": {"notes": ["Another cut of this face gives 2.41 J/m², as the mean of its two sides."]}, "run_times": {"this_property": ["The learned potential PET-OMat, first guess at the structure, which DFT may not use (29 atoms): 9 s on 4 vCPUs (AMD EPYC).", "The learned potential PET-OMat, screening and relaxations of candidate slabs, 3 runs (at most 96 atoms): from 31 s (1 face) to 68 s (3 faces) on 16 vCPUs, summing to 2.6 min.", "r²SCAN relaxation in a fixed cell, 5 runs (spin-polarised, cell with vacuum): from 75 s (58 atoms, 25 k-points, 6 steps) to 5.0 min (87 atoms, 20 k-points, 5 steps) on 16 vCPUs, summing to 14 min.", "r²SCAN single point, 5 runs (spin-polarised): from 7 s (58 atoms, 64 k-points, cell with vacuum) to 15 s (87 atoms, 48 k-points, cell with vacuum) on one H100 GPU, summing to 51 s.", "r²SCAN single point, 3 runs (58 atoms, 64 k-points, spin-polarised, cell with vacuum): 2.5 to 5.0 min each on 16 vCPUs (AMD EPYC), summing to 10 min.", "Together these used 7.2 vCPU-hours and 51 s of an H100.", "These runs were for 5 cuts of its faces together."]}}